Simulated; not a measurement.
{"formula": "ScSb3S6", "space_group": "P2_1/m", "property": "electronic permittivity and Born charges", "method": {"name": "HSE06 perturbation theory, with the ions held, on the structure from r²SCAN+rVV10", "program": "dft", "known_error": "In our tests of HSE06 on 19 crystals without moments, the electronic permittivity was typically 2% from the measured one, and at worst 35% too low."}, "notes": ["The structure's stability wasn't tested in HSE06.", "The values leave out spin–orbit coupling.", "The remaining notes are on the crystal's structure and ground state.", "Without spin–orbit coupling, a narrow gap in r²SCAN+rVV10 of a compound of Sb, Te, Hg or Tl can be too wide as well as too narrow."], "caution": "Some of these results are doubtful; see the notes after them.", "values": {"electronic_permittivity": null, "refractive_index": null, "principal_refractive_indices": null, "birefringence": null, "reflectance_below_the_gap": null, "electronic_polarisability_Å3_per_formula_unit": null, "electronic_permittivity_tensor": null, "born_charges_e": null}, "structure": {"cell": {"a": 10.998, "b": 3.721, "c": 11.532, "beta": 97.74}, "sites": [["Sc", "2e", 0.1814, 0.25, 0.0227], ["Sb", "2e", 0.3367, 0.25, 0.4043], ["Sb", "2e", 0.5734, 0.25, 0.1648], ["Sb", "2e", 0.9869, 0.25, 0.7122], ["S", "2e", 0.1138, 0.25, 0.4342], ["S", "2e", 0.2728, 0.25, 0.7954], ["S", "2e", 0.6306, 0.25, 0.4496], ["S", "2e", 0.6298, 0.25, 0.9667], ["S", "2e", 0.7981, 0.25, 0.8036], ["S", "2e", 0.9544, 0.25, 0.1003]], "relaxed_in": "r²SCAN+rVV10", "starting_structure": "a calculated one from the Alexandria database"}, "ground_state": {"method": "r²SCAN+rVV10", "program": "dft", "energy_above_hull_meV_per_atom": 50, "magnetic_order": "none"}, "notes_on_the_results": {"notes": ["Those differ slightly, which adds to the error of any difference between the runs, and can by itself fail a check.", "The numbers that follow are only as calculated, and are too unsure to count as results. The response to a field didn't converge with the k-points of our usual mesh, and no finer one was run.", "Electronic permittivity ε∞, with the ions held: 9.65 along b, and from 7.44 to 9.47 in the plane of a and c, with a mean of 8.85. Well below the gap and above the vibrations, the mean gives a refractive index of 2.975, and the birefringence is 0.379.", "Born charges in e, as means over directions, with their range over an element's sites: Sc +4.00, Sb +3.36 to +4.49, S −3.31 to −2.17.", "Where the gap without exact exchange is narrow or closed, as it is here, HSE06's electronic permittivity can be far off."]}, "run_times": {"this_property": ["HSE06 single point (20 atoms, 20 k-points): 30 s on 16 vCPUs (AMD EPYC).", "HSE06 DFPT permittivity and Born charges with their ground state (20 atoms, 20 k-points): 40 min on 32 vCPUs (AMD EPYC).", "r²SCAN DFPT permittivity and Born charges with their ground state (20 atoms, 20 k-points): 2.0 min on 16 vCPUs (AMD EPYC).", "r²SCAN DFPT permittivity and Born charges with their ground state (20 atoms, 56 k-points, further k-points of its own for the field's response): 96 s on 16 vCPUs (AMD EPYC).", "Together these used 22 vCPU-hours."]}}